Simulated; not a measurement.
{"formula": "RbI", "space_group": "Fm-3m", "property": "the elastic constants, and the bulk, shear and Young's moduli", "method": {"name": "small strains, starting from the crystal as relaxed in rVV10", "program": "VASP 6.6.1", "run_in": "rVV10", "as_run": ["VASP strained the relaxed crystal, in rVV10."], "in_general": "The cell is strained slightly along each independent direction, its atoms are relaxed, and the elastic constants are read from the stresses, in the ground state's own method and magnetic order. The moduli are Hill's means for a dense polycrystal at 0 K. They say how a perfect crystal gives at first, and nothing of when it yields or breaks. Our DFT code, VASP or ABINIT gives the forces and stresses, and our own scripts fit the constants to them. Outside our DFT code they also relax the atoms, and they correct VASP's stress for its cutoff."}, "notes": ["VASP strained the relaxed crystal, in rVV10."], "caution": "Some of these results are doubtful; see the notes after them.", "structure": {"cell": {"a": 7.306}, "sites": [["Rb", "4a", 0, 0, 0], ["I", "4b", 0.5, 0.5, 0.5]], "relaxed_in": "rVV10", "starting_structure": "a measured one from the Crystallography Open Database"}, "values": {"bulk_modulus_in_GPa": 13, "shear_modulus_in_GPa": 6, "Young's_modulus_in_GPa": 15}, "notes_on_the_results": {"notes": ["Elastic constants in GPa (atoms relaxed under strains of about 1%): C₁₁ = 34.3, C₁₂ = 2.6, C₄₄ = 2.4.", "A polycrystal, by Hill's mean: bulk modulus 13.2 GPa, shear modulus 5.8 GPa, Young's modulus 15.1 GPa, Poisson's ratio 0.31. The crystal is so anisotropic that the mean is only a rough guide, since Reuss's and Voigt's bounds put the shear modulus between 3.7 and 7.8 GPa."]}, "run_times": {"this_calculation": ["The learned potential PET-OMat, finite-difference Hessian to precondition DFT's relaxation, 2 runs (2 atoms): 1 s each on 4 vCPUs (AMD EPYC).", "VASP, rVV10 relaxation in a fixed cell for the elastic constants, 2 runs (2 atoms, 6×6×6 k-mesh, 1 step): 27 to 29 s each on 16 vCPUs (AMD EPYC).", "Together these used 15 vCPU-minutes."]}}